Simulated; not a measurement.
{"formula": "CoPt", "space_group": "C2/m", "property": "electric field gradients and quadrupole couplings", "method": {"name": "r²SCAN", "program": "dft", "known_error": "These runs use the DFT code's usual PAW data, as the ground state did."}, "notes": ["The gradients are for atoms at rest. Vzz is the tensor's principal value of largest size. A coupling is the size of eQVzz/h, for the isotope's tabulated quadrupole moment Q (Stone, IAEA, INDC(NDS)-0833, 2021).", "Spin–orbit coupling is left out, which can move the gradients at and beside Pt. In our tests it moved some heavy elements' by next to nothing, and Bi's in Bi₂Se₃ by over half.", "We haven't compared a gradient at Pt with measurement, so the known error doesn't cover it.", "The gradients are those of the magnetic state, whose order, uneven filling of the orbitals or slight distortion can give a site a gradient or an asymmetry that the structure's symmetry forbids. Where it makes a site's atoms differ, the largest is given. An NQR line leaves out the hyperfine field of that order, which would split it.", "The remaining notes are on the crystal's structure and ground state.", "r²SCAN puts the magnetic metals Cr, Fe and Co too low in energy beside many of their compounds, so one that has been made can seem unstable, most of all where that element is among its competing phases.", "r²SCAN can give a metal moments that are too large, or that the real one lacks, and can choose the wrong order."], "caution": "Some of these results are doubtful; see the notes after them.", "structure": {"cell": {"a": 9.505, "b": 2.678, "c": 4.575, "beta": 114.11}, "sites": [["Co", "4i", 0.1347, 0, 0.309], ["Pt", "4i", 0.3827, 0, 0.2011]], "relaxed_in": "r²SCAN", "starting_structure": "a calculated one from the Alexandria database"}, "values": {"sites": {"Co": {"Vzz_1e21_V_per_m2": 1.8, "asymmetry": 0.91, "isotope": "59Co", "quadrupole_coupling_size_MHz": 18.3, "highest_NQR_line_MHz": 3.57}, "Pt": {"Vzz_1e21_V_per_m2": 6.88, "asymmetry": 0.57, "Vzz_axis": "at 15° to its shortest bond (to Co)"}}}, "ground_state": {"method": "r²SCAN", "program": "dft", "energy_above_hull_meV_per_atom": 54, "magnetic_order": "ferromagnetic"}, "notes_on_the_results": {"notes": ["By Löwdin's projections in the DFT code, Pt's d orbitals hold 9.02 electrons, and dxy + dx²−y² − (dxz + dyz)/2 − dz² is −0.02, with z along the axis of Vzz. These counts move charge from anions to cations, so they compare only between sites with like neighbours, and to about 0.03 electron. A positive imbalance makes Vzz more positive, but uneven p orbitals, which aren't counted, often outweigh it.", "The gradient at Pt is what is left of large parts that cancel.", "At Co, a coarser mesh of k-points may change the gradient by up to a quarter, or by 0.04 × 10²¹ V/m² where it is small.", "Where the asymmetry is near 1, Vzz's sign and axis say little.", "The remaining notes are on the crystal's structure and ground state.", "Another structure of this formula, a measured one (COD 1525472) in space group P4/mmm, lies 52 meV per atom below the crystal."]}, "run_times": {"this_property": ["r²SCAN single point with electric field gradients (4 atoms, 21,675 k-points, spin-polarised): 6.7 min on 16 vCPUs (Intel Xeon).", "r²SCAN single point with electric field gradients on a coarser k-mesh as a check (4 atoms, 7,776 k-points, spin-polarised): 1.8 min on 16 vCPUs (Intel Xeon).", "r²SCAN single point (4 atoms, 4,320 k-points, spin-polarised): 1.9 min on 16 vCPUs (AMD EPYC).", "Together these used 2.8 vCPU-hours."]}}